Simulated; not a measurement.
{"formula": "Fe2Ge3", "space_group": "R-3c", "property": "altermagnetism and spin splitting", "method": {"name": "r²SCAN", "program": "dft", "known_error": "Its classing of a given order agreed with a second analysis for all 137 antiferromagnets in our tests, so it is as sure as the calculated order and structure."}, "notes": ["The remaining notes are on the crystal's structure and ground state.", "r²SCAN puts the magnetic metals Cr, Fe and Co too low in energy beside many of their compounds, so one that has been made can seem unstable, most of all where that element is among its competing phases.", "r²SCAN can give a metal moments that are too large, or that the real one lacks, and can choose the wrong order."], "caution": "The crystal's structure or ground state is in some doubt; see the notes after the results.", "structure": {"cell": {"a": 5.466, "c": 18.036}, "sites": [["Fe", "12c", 0, 0, 0.1696], ["Ge", "18e", 0.3549, 0, 0.25]], "relaxed_in": "r²SCAN", "starting_structure": "a calculated one from the Open Quantum Materials Database"}, "values": {"is_altermagnet": false, "largest_spin_moment_within_a_sphere_μB": 1.85, "best_other_order_less_best_altermagnet_meV_per_magnetic_atom": -49}, "ground_state": {"method": "r²SCAN", "program": "dft", "energy_above_hull_meV_per_atom": 243, "magnetic_order": "antiferromagnetic"}, "notes_on_the_results": {"notes": ["In the calculated order, spins are opposed in all of the Fe–Fe pairs at 2.90 Å and in all at 3.16 Å. The real crystal's pattern can be another.", "It isn't an altermagnet, since an inversion takes one spin's atoms to the other's, which makes the two spins' bands the same at every k-point. Of the orders that were searched, the best altermagnet lies 49 meV per Fe higher. That compares the best order of each sort on the structure and k-points of the search's rougher runs, and so leaves out what each gains by relaxing.", "The remaining notes are on the crystal's structure and ground state.", "Another structure of this formula, one built by analogy with a form of Ru₂Ge₃, in space group Pcca, lies 99 meV per atom below the crystal."]}}